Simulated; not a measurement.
{"formula": "BaAgSF", "space_group": "P4/nmm", "property": "point defect", "of": {"defect": "Ba on Ag's site"}, "method": {"name": "r²SCAN supercell at one k-point, searched from several starting structures in PBEsol, relaxed in VASP, given its energies by single points in our DFT code, corrected for its size, and set against HSE06's band edges", "program": "VASP 6.6.1 for the supercells' structures, with our DFT code for their energies, our DFT code for the band edges and the permittivity, and pydefect 0.10.1 for the correction", "known_error": "This sort of defect wasn't checked systematically, but donors' levels deeper than 0.1 eV were 0.4 eV from measured ones on average, and anion vacancies' 0.6 eV; formation energies were 0.5 eV off for Schottky and Frenkel pairs, nearly all in halides, and a like calculation of neutral oxygen vacancies was 0.8 eV off. All those tests but the oxygen vacancies' had VASP's energies for the supercells, and not our DFT code's. The cells weren't relaxed again in our DFT code, which would usually change the energies only slightly."}, "notes": ["Charges from +1 to −1 were calculated, in a supercell of 48 atoms whose images lie 9.5 Å apart. There, at one mean-value k-point, away from Γ, VASP relaxed nine defect structures with PBEsol, and then, with r²SCAN, the best at each charge that the defect held. A relaxation stops, often at its first step in the second functional, once it is predicted to gain under 4 meV more in the first or 8 meV in the second, and that gain is counted. One that runs out of steps may have up to 50 meV left. The size correction (after Kumagai and Oba) uses a static permittivity of 12.3 to 17.7 by axis.", "F₂ is taken as no richer than at 1000 K and 1 bar, and all else is at 0 K.", "The remaining notes are on the crystal's structure and ground state.", "r²SCAN puts Cu's and Ag's filled d levels too high, so such a compound's gap is typically 0.6 to 1.1 eV too narrow, and can close."], "caution": "Some of these results are doubtful; see the notes after them.", "structure": {"origin_choice": 2, "cell": {"a": 4.245, "c": 9.37}, "sites": [["Ag", "2a", 0.75, 0.25, 0], ["Ba", "2c", 0.25, 0.25, 0.3339], ["S", "2c", 0.25, 0.25, 0.8239], ["F", "2b", 0.75, 0.25, 0.5]], "relaxed_in": "r²SCAN", "starting_structure": "a calculated one from the Materials Project"}, "values": {"host_band_gap_eV": 2.52, "stable_charges": [1, 0], "further_charges_may_be_stable": true, "transition_levels": [{"charges": "+1/0", "above_valence_band_eV": null, "below_conduction_band_eV": null}], "formation_energy_with_fermi_level_at_valence_band_top_eV": {"+1": 1.04, "0": null, "-1": 5.92}, "formation_energy_with_fermi_level_in_mid_gap_eV": 2.3, "growth_for_these_energies": {"favours_the_defect": "most", "chemical_potentials_from_elements_at_0_K_eV": {"Ba": -4.07, "Ag": 0.0}, "in_equilibrium_with": ["elemental Ag", "solid BaF₂ from the Materials Project", "solid BaS from the Materials Project"]}, "opposite_growth": {"chemical_potentials_from_elements_at_0_K_eV": {"Ba": -5.23, "Ag": -0.17}, "in_equilibrium_with": ["solid BaF₂ from the Materials Project", "solid AgS₂ (structure by analogy)", "solid Ag₂S from the Materials Project"], "adds_to_formation_energy_eV": 0.99}, "unpaired_electrons": {"+1": 0, "0": 1}}, "ground_state": {"method": "r²SCAN", "program": "our DFT code", "energy_above_hull_meV_per_atom": 0, "magnetic_order": "none"}, "notes_on_the_results": {"notes": ["Aligned by the mean electrostatic potential, HSE06's valence-band top lies 0.47 eV below r²SCAN's, and its conduction-band bottom 0.18 eV above r²SCAN's, whose gap is 1.87 eV with the supercell's settings. Unless it is said below, a deep level stays put while those edges move, so its depth changes by that edge's shift.", "The formation energies and levels are from single points in our DFT code with r²SCAN, at the same k-point, on the structures that VASP relaxed: the perfect cell's and the defect's at charges of +1, 0 and −1, and also as the trapped electron distorts it. The elements' energies are our DFT code's too, as the chemical potentials are. The structures, the spins, the orbitals that decide which states count and the relaxation that follows a capture are VASP's. So are r²SCAN's own gap and band edges above.", "It isn't known whether the defect can turn negative.", "At a charge of +1, it has 4 S at 2.86 to 2.97 Å and 3 Ag at 3.26 to 3.49 Å, where Ag had 4 S at 2.69 Å and 4 Ag at 3.00 Å (of which 1 Ag is now 3.69 Å away), and lies 0.4 Å off the site, and 3 Ag atoms have moved 0.8 to 1.0 Å off their sites. At a charge of 0 the defect has the localised electron. 27% of its orbital is on one Ag, with 26% in all on two S, 13% on another Ag and 7% on one Ba nearby. The first Ag's 3 bonds to S, of 2.46 to 2.72 Å, lengthen by between 0.07 and 0.66 Å. The Ag moves 0.34 Å relative to those neighbours.", "At a charge of −1 it or the atoms near it can rearrange, but the best such structure that was found misses being stable by 0.10 eV where it comes nearest: it has 4 S at 2.84 to 3.12 Å and 2 Ag at 3.20 to 3.34 Å, where Ag had 4 S at 2.69 Å and 4 Ag at 3.00 Å (of which 2 Ag are now 3.54 Å away), and lies 0.6 Å off the site, and one S atom has moved 1.1 Å away from the defect's site.", "The following capture's numbers are only for information, and aren't settled, since the energy of one of its two charges isn't. At a charge of 0 the defect can capture a hole from the valence-band top, which frees 2.25 eV. The atoms then move, by 6.5 amu^½ Å in mass-weighted distance, and give 0.85 eV to phonons, so the emission peaks at 1.41 eV. Of that relaxation, 0.24 eV is the correction for the cell's size, mostly for the ions' polarisation beyond it. The motion and its forces are only those within the cell. By the forces that set off that motion, the phonons' mean energy is 22 meV, and so the Huang–Rhys factor is 39. That makes the band 0.32 eV wide at half its height in the cold, and 0.51 eV at 300 K. The two states' parabolas cross 0.59 eV up, which is the classical barrier to capture without light. Any error in HSE06's gap passes into these energies.", "At a charge of 0 the electron is loosely trapped. In our tests such ones came out up to 1.1 eV deeper than in HSE06, so that charge's energy and levels aren't settled.", "These numbers aren't settled, and are only for information. With the Fermi level at the valence-band top, the formation energy came out at 3.29 eV at a charge of 0. A localised carrier's energy is from an orbital of the distorted cell without it, and moves with its band edge from r²SCAN to HSE06. Counted from the valence-band top, the runs put the level (+1/0) at 2.25 eV.", "Only the nearest neighbours are listed, so longer bonds may be left out. HSE06 often makes so wide a gap too narrow, by a few tenths of an eV or, in the widest, by over 2 eV, so levels may lie further from one edge or both than is given, and one just inside the true gap may be missed. The edges' error also passes into the formation energies of charged states, and of those with a shallow or localised carrier."]}, "run_times": {"this_property": ["Our DFT code, r²SCAN single point (8 atoms, 64 k-points): 4 s on 4 vCPUs (Intel Xeon 6975P-C).", "Our DFT code, HSE06 single point (8 atoms, 64 k-points): 10 s on 16 vCPUs (AMD EPYC).", "Our DFT code, r²SCAN single point with band energies (8 atoms, 147 k-points, bands at 4 k-points): 12 s on 4 vCPUs (Intel Xeon Platinum 8259CL).", "Our DFT code, r²SCAN DFPT Γ-point phonons, permittivity and Born charges with their ground state (8 atoms, 100 k-points, further k-points of its own for the field's response): 27 s on 16 vCPUs (AMD EPYC).", "pydefect, finite-size charge corrections, 17 runs: 2 to 4 s each on 4 vCPUs, summing to 45 s.", "Our DFT code, r²SCAN single point, 5 runs (48 atoms, 1 k-point): from 27 s (charged cell) to 61 s (spin-polarised) on 4 vCPUs (Intel Xeon), summing to 3.4 min.", "Our DFT code, r²SCAN single point with band energies (8 atoms, 147 k-points, bands at 16 k-points): 12 s on 4 vCPUs (Intel Xeon).", "Its runs, timed or not, include those on the perfect crystal, and any on an element, but not those behind its hull of competing phases."]}}